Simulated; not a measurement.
{"formula": "AlTaO4", "space_group": "Pnc2", "property": "phonon spectrum", "method": {"name": "harmonic phonons by finite displacements in r²SCAN", "program": "The DFT code for the forces and phonopy 4.13 for the interpolation, with our own scripts for the force constants and sums", "known_error": "In our tests of r²SCAN on insulators without moments, the highest optical frequency at Γ, without any longitudinal shift, was typically 1.3% from the measured one (91 crystals) and the entropy at 298 K 1.2% (62), with nine in ten within about 6 and 4%, but one soft polar mode was 30% too low."}, "notes": ["The force constants are from frozen waves at 9 distinct wavevectors, on a superlattice that is at least 13 Å across.", "The LO–TO splitting is from Born charges and ε∞ found by perturbation theory with r²SCAN.", "The sums over the modes are given whether or not the crystal survives to each temperature, and leave out anharmonicity and thermal expansion.", "An instability between the calculated wavevectors could be missed, as could a weak one to a uniform strain.", "The Debye temperature is that of a Debye spectrum with the same mean frequency, and can lie far from the usual one, which rests on the sound waves.", "The dispersion's lines are in the reciprocal axes of the conventional cell, and run from Γ up to the wave that doubles the primitive cell. A point with * is interpolated, which is least sure for the lowest branches, and can make a real mode imaginary. At ζ = 0 the longitudinal modes have their shift for that direction.", "Wavevectors q are in the reciprocal axes of the conventional cell.", "The values leave out spin–orbit coupling.", "The remaining notes are on the crystal's structure and ground state.", "In a wide-gap oxide of Ti, V, Nb, Ta, Mo or W, the gap in r²SCAN is typically 0 to 15% below the measured edge of absorption, by our tests."], "values": {"has_imaginary_modes": false, "highest_frequency_cm-1": 893, "optical_frequencies_at_gamma_cm-1": [136, 152, 179, 201, 206, 225, 267, 296, 301, 330, 335, 343, 368, 391, 410, 414, 450, 456, 458, 493, 495, 507, 527, 541, 574, 576, 606, 666, 678, 728, 761, 770, 893], "frequencies_at_zone_boundary_cm-1": {"q = (0, 0, 1/2)": [76, 76, 126, 126, 156, 156, 235, 235, 273, 273, 312, 312, 336, 336, 363, 363, 417, 417, 442, 442, 473, 473, 503, 503, 527, 527, 563, 563, 581, 581, 713, 713, 748, 748, 867, 867], "q = (0, 1/2, 1/2)": [82, 82, 142, 142, 202, 202, 243, 243, 279, 279, 302, 302, 316, 316, 337, 337, 420, 420, 429, 429, 478, 478, 496, 496, 499, 499, 550, 550, 626, 626, 697, 697, 736, 736, 881, 881], "q = (1/2, 0, 0)": [86, 91, 125, 128, 135, 203, 236, 240, 240, 256, 284, 310, 319, 344, 345, 379, 407, 416, 422, 441, 444, 445, 450, 473, 534, 548, 561, 586, 608, 641, 675, 706, 746, 812, 829, 890], "q = (1/2, 1/2, 0)": [91, 91, 136, 136, 164, 164, 249, 249, 289, 289, 300, 300, 337, 337, 355, 355, 387, 387, 401, 401, 458, 458, 487, 487, 527, 527, 567, 567, 600, 600, 678, 678, 773, 773, 866, 866], "q = (0, 1/2, 0)": [102, 102, 140, 140, 184, 184, 212, 212, 274, 274, 304, 304, 317, 317, 351, 351, 379, 379, 420, 420, 481, 481, 488, 488, 533, 533, 567, 567, 633, 633, 649, 649, 777, 777, 889, 889], "q = (1/2, 1/2, 1/2)": [105, 105, 118, 118, 173, 173, 254, 254, 296, 296, 301, 301, 337, 337, 356, 356, 401, 401, 424, 424, 459, 459, 490, 490, 522, 522, 561, 561, 611, 611, 675, 675, 751, 751, 866, 866], "q = (1/2, 0, 1/2)": [123, 123, 131, 131, 176, 176, 254, 254, 272, 272, 294, 294, 337, 337, 391, 391, 392, 392, 440, 440, 444, 444, 486, 486, 507, 507, 576, 576, 640, 640, 655, 655, 780, 780, 866, 866]}, "dispersion_cm-1": {"(ζ, 0, 0)": {"ζ = 0": [0, 0, 0, 152, 157, 179, 201, 206, 228, 271, 301, 330, 335, 343, 360, 368, 391, 410, 440, 450, 456, 463, 493, 495, 507, 527, 547, 574, 606, 666, 678, 728, 746, 761, 854, 893], "ζ = 1/4*": [56, 67, 111, 127, 169, 170, 206, 218, 237, 274, 296, 317, 329, 341, 349, 370, 404, 417, 430, 444, 447, 454, 470, 487, 525, 547, 557, 573, 593, 666, 669, 724, 740, 786, 846, 891], "ζ = 1/2": [86, 91, 125, 128, 135, 203, 236, 240, 240, 256, 284, 310, 319, 344, 345, 379, 407, 416, 422, 441, 444, 445, 450, 473, 534, 548, 561, 586, 608, 641, 675, 706, 746, 812, 829, 890]}, "(0, ζ, 0)": {"ζ = 0": [0, 0, 0, 136, 152, 179, 201, 225, 232, 267, 296, 330, 335, 343, 354, 374, 391, 410, 414, 450, 456, 458, 495, 507, 522, 541, 567, 576, 606, 664, 666, 678, 761, 770, 888, 893], "ζ = 1/4*": [63, 68, 118, 143, 157, 185, 192, 225, 251, 269, 308, 320, 322, 330, 352, 373, 374, 400, 400, 447, 460, 470, 488, 511, 534, 542, 563, 569, 602, 642, 664, 673, 766, 776, 887, 891], "ζ = 1/2": [102, 102, 140, 140, 184, 184, 212, 212, 274, 274, 304, 304, 317, 317, 351, 351, 379, 379, 420, 420, 481, 481, 488, 488, 533, 533, 567, 567, 633, 633, 649, 649, 777, 777, 889, 889]}, "(0, 0, ζ)": {"ζ = 0": [0, 0, 0, 136, 152, 194, 201, 206, 225, 267, 296, 301, 335, 343, 368, 391, 410, 414, 435, 456, 458, 468, 493, 507, 527, 541, 574, 576, 578, 606, 678, 728, 737, 770, 838, 893], "ζ = 1/4*": [44, 47, 94, 135, 142, 189, 218, 220, 241, 283, 306, 308, 318, 350, 358, 381, 414, 419, 432, 453, 455, 482, 496, 508, 517, 539, 569, 570, 578, 596, 690, 731, 733, 764, 847, 886], "ζ = 1/2": [76, 76, 126, 126, 156, 156, 235, 235, 273, 273, 312, 312, 336, 336, 363, 363, 417, 417, 442, 442, 473, 473, 503, 503, 527, 527, 563, 563, 581, 581, 713, 713, 748, 748, 867, 867]}}, "density_of_states": {"bin_width_cm-1": 50, "percent_of_modes": [0, 4, 7, 5, 5, 8, 10, 7, 9, 10, 7, 7, 4, 5, 3, 4, 1, 5]}, "mean_frequency_cm-1": 428, "mean_frequency_by_element_cm-1": {"Al": 380, "Ta": 184, "O": 500}, "debye_temperature_of_the_mean_frequency_K": 820, "widest_gap_cm-1": 17, "branch_groups": [{"branches": 34, "range_cm-1": [0, 812], "kinetic_energy_percent": {"O": 65, "Ta": 18, "Al": 17}}, {"branches": 2, "range_cm-1": [829, 893], "kinetic_energy_percent": {"O": 93}}], "zero_point_energy_meV_per_atom": 79.5, "vibrational_free_energy_meV_per_atom": {"50 K": 79, "100 K": 78, "200 K": 72, "298 K": 60, "600 K": -12, "1000 K": -161}, "vibrational_entropy_J_per_K_mol_atoms": {"50 K": 0.7, "100 K": 3.0, "200 K": 9.2, "298 K": 15.3, "600 K": 29.5, "1000 K": 41.4}, "isochoric_heat_capacity_J_per_K_mol_atoms": {"50 K": 1.7, "100 K": 5.4, "200 K": 12.9, "298 K": 17.4, "600 K": 22.5, "1000 K": 24.0}, "isochoric_specific_heat_at_298_K_J_per_g_K": 0.385, "mean_on_site_force_constant_N_per_m": {"Al": 264, "Ta": 572, "O": 270}, "rms_displacement_along_one_axis_at_298_K_Å": {"Al": 0.066, "Ta": 0.054, "O": 0.067}, "rms_displacement_along_one_axis_at_0_K_Å": {"Al": 0.045, "Ta": 0.026, "O": 0.051}, "rms_displacement_by_axis_at_298_K_Å": {"Al": {"a": 0.057, "b": 0.067, "c": 0.072}, "Ta": {"a": 0.055, "b": 0.052, "c": 0.055}, "O": {"a": 0.065, "b": 0.068, "c": 0.069}}}, "measured": ["Measured on TaAlO4 (C2/m): heat capacity 97.08 J/(mol K) (polycrystal, 273 K, DSC).", "Measured on TaAlO4 (C2/m): heat capacity 97.08 J/(mol K), or 16.18 J/(K·mol of atoms) (polycrystal, 273 K, DSC)."], "structure": {"cell": {"a": 4.836, "b": 4.583, "c": 5.467}, "sites": [["Al", "2a", 0, 0, 0], ["Ta", "2b", 0.5, 0, 0.3481], ["O", "4c", 0.1715, 0.2343, 0.271], ["O", "4c", 0.3202, 0.7166, 0.5442]], "relaxed_in": "r²SCAN", "starting_structure": "a calculated one from the Alexandria database"}, "ground_state": {"method": "r²SCAN", "program": "dft", "energy_above_hull_meV_per_atom": 40, "magnetic_order": "none"}, "notes_on_the_results": {"notes": ["The optical frequencies at Γ are without the shift of the longitudinal modes, which takes none above the highest.", "The zone's boundary is listed only where a wave doubles the cell. The softest mode there has 76% of its kinetic energy on Ta and 15% on O. Ta moves furthest.", "The remaining notes are on the crystal's structure and ground state.", "The crystal lies 40 meV per atom above another structure of this formula, a measured one (COD 9004254) in space group Pbcn."]}, "run_times": {"this_property": ["r²SCAN single point, 21 runs (12 atoms, 128 k-points): 14 to 18 s each on 4 vCPUs (AMD EPYC), summing to 5.6 min.", "r²SCAN single point, 101 runs: from 8 s (24 atoms, 64 k-points) to 23 s (48 atoms, 32 k-points) on 16 vCPUs (AMD EPYC), summing to 23 min.", "r²SCAN DFPT permittivity and Born charges with their ground state (12 atoms, 96 k-points, further k-points of its own for the field's response): 10 s on 16 vCPUs (AMD EPYC).", "phonopy, phonon spectrum and thermal properties from given force constants (12 atoms): 4 s on 4 vCPUs (AMD EPYC).", "phonopy, phonon density of states from given force constants (12 atoms): 2 s on 4 vCPUs (AMD EPYC).", "phonopy, phonon dispersion from given force constants (12 atoms): 2 s on 4 vCPUs (AMD EPYC).", "Together these used 6.4 vCPU-hours."]}}